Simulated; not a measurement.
{"material": "amorphous SiO₂/largely crystalline HfO₂ with an oxide layer of 75% Ti and 25% Ge", "family": "dipole layers between amorphous silica and largely crystalline hafnia", "design": {"dopant": "Ti", "codopant": "Ge", "share": 25}, "added_cations_1e14_per_cm2": {"Ge": 1.81, "Ti": 5.44}, "method": "Learned potentials made this structure. NEP89 quenched the two films, and PET-MAD relaxed them, and then, with every mass set to 25 u, melted the middle of the stack at 5000 K, held it at 3200 K for 4.5 ps, cooled it to 1400 K in 9 ps and then to 100 K, and relaxed it. r²SCAN at 500 eV (PAW, Γ point, dipole correction) then relaxed it for up to 12 steps, towards 0.12 eV/Å. Atoms tagged 0 stayed where the potentials put them, and those tagged 2 moved as one body. The undoped stacks' and crystalline oxides' values were calculated beforehand in the DFT code, with the same PAW files. A threshold shift is the vacuum step of a blank, which is the same stack with a layer of HfO₂, less this stack's.", "check_against_measurements": "This method missed its check: for six elements, differences between mean shifts were 0.32 V off, where 0.25 was allowed and predicting no change gives 0.44. That supports a large change's direction, and not its size. The other quantities are unchecked. No measured shift was compared for Ge. Measured with Ti alone, in other stacks: about +0.25 V for 1 nm of its oxide (Maeng et al., Applied Physics Letters 96, 082905, 2010).", "limits": "There is no silicon channel, gate metal or fixed charge, and the layer was put at the interface by hand. The potentials have no explicit long-range electrostatics. PET-MAD's energies favour large dipoles more than r²SCAN's do, so it probably exaggerates differences between layers. The slab's free faces can set its gap. The melt's height is fixed by an assumed volume for each oxide, which the added thickness mostly repeats.", "note": "This is one small glass. Its step scatters from glass to glass by 0.6 to 1.2 V, depending on the layer, so only the mean of many is a prediction. A state's shares are as the DFT code divides it among the atoms, and another division would give other shares.", "zero_of_the_shifts": "The blank only adds HfO₂ to HfO₂, which should shift nothing, yet its vacuum step lies 0.26 ± 0.05 V from that of the stack with no layer, for an unknown cause. So the zero of these shifts is unsure by about that much, and those from the blank were mostly more negative than the measured ones. This layer's mean shift is negative from the blank and positive from the stack with no layer, so the calculation doesn't show which way it moves a threshold.", "threshold_shift_of_all_cells_V": {"mean": -0.078, "standard_error": 0.054, "cells": 124, "mean_from_the_stack_with_no_layer": 0.187}, "r2SCAN": {"vacuum_step_hafnia_less_silica_eV": -0.83, "slab_gap_eV": 2.561, "highest_filled_state_shares": {"O": 0.95, "Si": 0.0, "Hf": 0.04, "Ge": 0.0, "Ti": 0.0}, "lowest_empty_state_shares": {"O": 0.21, "Si": 0.02, "Hf": 0.02, "Ge": 0.01, "Ti": 0.74}, "threshold_shift_V": -0.224, "largest_force_left_eV_per_angstrom": 0.054, "dopants": {"Ge": {"effective_coordination_number": 3.93, "oxygen_bond_angstrom": 1.75, "share_of_its_oxygens_on_Si": 0.5, "share_of_its_oxygens_on_Hf": 0.5}, "Ti": {"effective_coordination_number": 4.39, "oxygen_bond_angstrom": 1.887, "share_of_its_oxygens_on_Si": 0.32, "share_of_its_oxygens_on_Hf": 0.64}}, "Si_O_Si_bridges": 42, "oxygens_on_one_Si": 12, "O_O_bonds": 0}, "structure_from_the_learned_potentials": {"cell_angstrom": [10.5, 10.5, 29.0], "elements": "O Si O O O Si Si Si Si O O Si O O Si O O Si O O O Si O O O O O Si Si Si O O O O O Si O Si O Si O O O Si Si O O O Si Si O O Si O Si O O O O O O Si O O Si O O O O O O Si Hf O O Hf O Hf O Hf O O Hf O Hf O O O O O Hf Hf Hf O O Hf O O O Hf O Hf O Hf O O O O Hf Hf Hf Hf O Hf O O O Hf O O O O O Hf O Hf O O O O Hf O O O O Hf O O O O O Hf O O Ge O Ti O Ti O O Ti O Ti Ti O O Ge O O O O O O O Ti O O", "tags": "000101101000011110101101111000110100010111000001100111101000011001010111222211211122221111112221221122221111221112222112212122111112211121222211111111111111111111111111", "positions_angstrom": [[9.705, 2.914, 5.269], [5.353, 4.503, 6.679], [2.316, 9.972, 5.793], [6.037, 3.556, 10.482], [0.91, 6.389, 7.609], [9.634, 3.727, 11.31], [6.705, 9.558, 10.985], [0.956, 6.766, 6.01], [2.087, 4.685, 11.213], [6.154, 0.969, 7.875], [7.594, 1.298, 5.707], [10.492, 2.656, 8.419], [0.578, 3.699, 7.323], [5.574, 10.375, 13.336], [4.592, 2.786, 10.631], [1.34, 7.433, 9.852], [2.182, 10.244, 10.407], [9.18, 1.547, 6.045], [4.022, 6.701, 14.218], [6.654, 5.392, 6.3], [1.187, 1.966, 14.915], [3.067, 8.097, 14.164], [1.204, 1.643, 8.797], [3.08, 8.83, 12.714], [0.768, 5.507, 16.714], [4.475, 1.726, 11.834], [9.222, 2.406, 12.167], [7.882, 5.614, 7.305], [3.874, 9.891, 6.33], [2.011, 6.292, 8.795], [0.68, 4.1, 11.705], [7.378, 8.955, 9.611], [5.508, 2.968, 6.162], [4.007, 1.624, 14.461], [10.183, 0.298, 5.696], [0.75, 9.684, 6.259], [4.953, 0.424, 5.627], [7.829, 7.432, 9.537], [9.308, 1.839, 7.644], [5.153, 1.42, 13.235], [10.233, 9.812, 9.976], [3.564, 3.931, 11.095], [0.666, 5.363, 5.187], [6.073, 1.426, 6.309], [3.725, 6.947, 6.492], [9.153, 5.271, 6.461], [5.13, 4.514, 8.3], [1.968, 4.936, 9.602], [2.385, 1.943, 13.852], [10.303, 4.247, 6.002], [4.221, 5.457, 6.035], [9.808, 3.312, 9.731], [1.021, 0.047, 9.254], [0.656, 8.785, 12.007], [6.353, 4.722, 9.409], [3.804, 10.355, 7.894], [2.714, 3.428, 13.341], [2.442, 7.147, 5.556], [4.506, 8.368, 6.255], [0.769, 9.697, 7.892], [0.193, 8.203, 5.793], [0.108, 8.296, 10.528], [9.237, 7.36, 10.413], [7.91, 7.113, 7.956], [4.909, 0.551, 8.844], [2.611, 5.847, 12.215], [7.689, 4.542, 8.527], [4.231, 1.957, 9.317], [3.37, 6.848, 8.089], [5.979, 0.572, 16.197], [6.723, 6.234, 10.09], [1.971, 9.796, 11.994], [0.895, 6.555, 23.375], [0.887, 2.553, 21.807], [0.895, 5.078, 21.991], [4.393, 1.301, 23.387], [9.868, 8.722, 19.827], [7.306, 6.272, 12.488], [2.645, 5.404, 23.807], [1.037, 7.507, 19.747], [2.801, 1.143, 19.675], [9.954, 0.432, 16.489], [6.142, 3.964, 22.281], [6.145, 0.153, 23.813], [0.891, 1.298, 23.387], [7.891, 10.331, 21.993], [2.559, 8.946, 20.171], [0.412, 0.525, 18.851], [6.008, 6.121, 16.641], [2.596, 3.714, 20.052], [4.719, 2.556, 16.477], [4.351, 2.674, 19.721], [7.894, 6.554, 23.377], [4.39, 7.802, 21.799], [0.893, 10.333, 21.985], [0.958, 2.148, 19.807], [2.642, 2.595, 23.761], [7.888, 2.554, 21.801], [3.855, 9.038, 15.22], [8.1, 1.691, 16.411], [6.146, 7.844, 23.755], [7.892, 1.302, 23.385], [4.394, 10.329, 21.998], [2.643, 3.962, 22.285], [5.046, 1.453, 18.314], [7.552, 8.683, 17.668], [1.279, 8.506, 17.895], [5.808, 6.468, 19.326], [6.143, 9.216, 22.283], [9.642, 9.219, 22.271], [4.413, 7.77, 19.694], [9.486, 9.552, 18.009], [4.219, 9.233, 18.161], [4.394, 6.549, 23.382], [2.637, 7.847, 23.752], [9.636, 2.598, 23.763], [7.889, 7.804, 21.792], [7.82, 7.091, 16.191], [2.877, 6.463, 19.379], [9.644, 5.409, 23.805], [4.392, 5.078, 21.992], [0.984, 3.196, 18.111], [9.644, 7.849, 23.742], [2.395, 4.793, 18.047], [4.39, 2.55, 21.802], [2.642, 9.215, 22.277], [2.884, 3.172, 16.73], [5.608, 5.281, 12.6], [6.1, 3.696, 20.097], [9.711, 3.526, 19.89], [6.432, 4.857, 18.448], [9.644, 0.154, 23.803], [6.143, 5.402, 23.805], [7.994, 0.614, 18.18], [1.613, 7.74, 14.761], [6.196, 10.121, 18.337], [2.638, 0.152, 23.806], [8.322, 5.44, 17.793], [7.893, 5.081, 21.99], [0.895, 7.803, 21.788], [6.14, 2.595, 23.756], [9.641, 3.966, 22.286], [2.261, 0.56, 16.978], [0.454, 5.699, 19.104], [7.962, 1.466, 12.894], [7.974, 6.355, 14.327], [0.774, 1.721, 16.654], [5.388, 10.235, 10.192], [3.938, 4.907, 13.161], [8.341, 1.037, 14.516], [9.719, 7.875, 16.519], [0.989, 7.25, 16.408], [9.511, 2.998, 16.848], [9.841, 4.4, 18.28], [2.542, 10.16, 18.48], [2.007, 0.708, 12.838], [8.596, 4.914, 11.674], [4.498, 5.916, 15.806], [5.941, 9.299, 20.107], [6.75, 8.203, 11.933], [4.507, 4.142, 18.139], [6.658, 3.169, 16.849], [6.449, 2.376, 13.325], [7.579, 0.276, 11.646], [4.597, 4.348, 15.026], [5.536, 9.702, 15.033], [6.667, 8.417, 15.199], [3.142, 6.318, 16.786]]}, "structure_after_r2SCAN": {"cell_angstrom": [10.5, 10.5, 29.0], "elements": "O Si O O O Si Si Si Si O O Si O O Si O O Si O O O Si O O O O O Si Si Si O O O O O Si O Si O Si O O O Si Si O O O Si Si O O Si O Si O O O O O O Si O O Si O O O O O O Si Hf O O Hf O Hf O Hf O O Hf O Hf O O O O O Hf Hf Hf O O Hf O O O Hf O Hf O Hf O O O O Hf Hf Hf Hf O Hf O O O Hf O O O O O Hf O Hf O O O O Hf O O O O Hf O O O O O Hf O O Ge O Ti O Ti O O Ti O Ti Ti O O Ge O O O O O O O Ti O O", "tags": "000101101000011110101101111000110100010111000001100111101000011001010111222211211122221111112221221122221111221112222112212122111112211121222211111111111111111111111111", "positions_angstrom": [[9.705, 2.914, 5.269], [5.353, 4.503, 6.679], [2.316, 9.972, 5.793], [6.055, 3.53, 10.458], [0.91, 6.389, 7.609], [9.642, 3.714, 11.298], [6.698, 9.546, 10.962], [0.956, 6.766, 6.01], [2.094, 4.658, 11.208], [6.154, 0.969, 7.875], [7.594, 1.298, 5.707], [10.492, 2.656, 8.419], [0.578, 3.699, 7.323], [5.572, 10.287, 13.232], [4.607, 2.774, 10.606], [1.329, 7.43, 9.844], [2.196, 10.197, 10.371], [9.18, 1.547, 6.045], [4.048, 6.621, 14.187], [6.654, 5.392, 6.3], [1.179, 1.862, 14.819], [3.06, 7.988, 14.101], [1.204, 1.643, 8.797], [3.079, 8.706, 12.64], [0.784, 5.305, 16.574], [4.499, 1.719, 11.806], [9.22, 2.397, 12.147], [7.882, 5.614, 7.305], [3.874, 9.891, 6.33], [2.011, 6.292, 8.795], [0.687, 4.074, 11.698], [7.356, 8.954, 9.577], [5.508, 2.968, 6.162], [4.019, 1.52, 14.407], [10.183, 0.298, 5.696], [0.75, 9.684, 6.259], [4.953, 0.424, 5.627], [7.812, 7.433, 9.534], [9.308, 1.839, 7.644], [5.173, 1.339, 13.187], [10.229, 9.817, 9.969], [3.578, 3.919, 11.061], [0.666, 5.363, 5.187], [6.073, 1.426, 6.309], [3.725, 6.947, 6.492], [9.153, 5.271, 6.461], [5.13, 4.514, 8.3], [1.969, 4.94, 9.605], [2.413, 1.861, 13.8], [10.303, 4.247, 6.002], [4.221, 5.457, 6.035], [9.813, 3.319, 9.719], [1.024, 0.043, 9.25], [0.642, 8.771, 11.99], [6.353, 4.715, 9.404], [3.804, 10.355, 7.894], [2.734, 3.342, 13.286], [2.442, 7.147, 5.556], [4.506, 8.368, 6.255], [0.769, 9.697, 7.892], [0.193, 8.203, 5.793], [0.094, 8.294, 10.512], [9.221, 7.367, 10.404], [7.91, 7.113, 7.956], [4.909, 0.551, 8.844], [2.623, 5.795, 12.231], [7.689, 4.542, 8.527], [4.219, 1.955, 9.297], [3.37, 6.848, 8.089], [6.007, 0.416, 16.097], [6.705, 6.229, 10.077], [1.994, 9.721, 11.951], [0.882, 6.314, 23.275], [0.873, 2.312, 21.707], [0.882, 4.837, 21.891], [4.38, 1.06, 23.287], [9.856, 8.479, 19.71], [7.314, 6.242, 12.45], [2.631, 5.163, 23.707], [1.037, 7.29, 19.654], [2.787, 0.937, 19.56], [9.962, 0.273, 16.425], [6.129, 3.723, 22.181], [6.132, -0.089, 23.713], [0.878, 1.056, 23.286], [7.878, 10.09, 21.892], [2.545, 8.737, 20.065], [0.392, 0.29, 18.811], [6.018, 5.953, 16.591], [2.58, 3.496, 19.955], [4.724, 2.394, 16.42], [4.338, 2.472, 19.629], [7.88, 6.312, 23.277], [4.376, 7.56, 21.699], [0.88, 10.092, 21.885], [0.941, 1.935, 19.71], [2.628, 2.353, 23.661], [7.875, 2.313, 21.701], [3.826, 8.973, 15.132], [8.091, 1.518, 16.35], [6.132, 7.603, 23.655], [7.879, 1.061, 23.285], [4.381, 10.088, 21.898], [2.63, 3.721, 22.185], [5.042, 1.251, 18.226], [7.534, 8.509, 17.573], [1.296, 8.292, 17.797], [5.786, 6.258, 19.246], [6.129, 8.975, 22.183], [9.629, 8.977, 22.171], [4.4, 7.564, 19.6], [9.49, 9.367, 17.93], [4.215, 9.031, 18.06], [4.38, 6.308, 23.282], [2.623, 7.606, 23.652], [9.622, 2.357, 23.663], [7.875, 7.563, 21.692], [7.806, 6.936, 16.142], [2.874, 6.245, 19.317], [9.631, 5.168, 23.705], [4.379, 4.836, 21.892], [0.977, 2.982, 18.012], [9.63, 7.608, 23.642], [2.384, 4.605, 17.964], [4.376, 2.309, 21.702], [2.628, 8.974, 22.177], [2.875, 2.984, 16.64], [5.628, 5.225, 12.575], [6.092, 3.476, 20.004], [9.706, 3.316, 19.778], [6.438, 4.653, 18.385], [9.631, -0.087, 23.703], [6.13, 5.161, 23.705], [7.984, 0.429, 18.113], [1.613, 7.594, 14.684], [6.187, 9.93, 18.26], [2.625, -0.089, 23.706], [8.322, 5.262, 17.724], [7.879, 4.84, 21.89], [0.882, 7.562, 21.688], [6.127, 2.354, 23.656], [9.628, 3.725, 22.186], [2.223, 0.373, 16.893], [0.478, 5.486, 18.972], [7.99, 1.409, 12.855], [8.007, 6.248, 14.269], [0.782, 1.565, 16.547], [5.374, 10.228, 10.186], [3.965, 4.824, 13.136], [8.388, 0.912, 14.445], [9.709, 7.706, 16.467], [0.967, 7.056, 16.316], [9.498, 2.836, 16.741], [9.832, 4.198, 18.171], [2.538, 9.949, 18.383], [2.064, 0.622, 12.789], [8.602, 4.903, 11.627], [4.506, 5.808, 15.757], [5.933, 9.087, 20.008], [6.76, 8.182, 11.897], [4.51, 3.936, 18.054], [6.666, 2.999, 16.789], [6.472, 2.284, 13.325], [7.605, 0.258, 11.581], [4.589, 4.242, 14.973], [5.534, 9.568, 14.928], [6.61, 8.234, 15.128], [3.146, 6.157, 16.741]]}, "run_times": ["melt and quench of 2 cells with the learned potential PET-MAD, 64 runs (168 atoms): 2,078 to 5,121 s each on 4 vCPUs (AMD EPYC, Intel Xeon).", "r²SCAN relaxation, 128 runs (168 atoms): 101 to 669 s each on 16 vCPUs (AMD EPYC, Intel Xeon).", "HSE06 single point, 4 runs (168 atoms): 376 to 597 s each on 16 vCPUs (AMD EPYC)."]}